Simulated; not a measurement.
{"formula": "Co6IrPt", "space_group": "P-6m2", "property": "Bader charges", "method": {"name": "r²SCAN, with Bader's analysis of the density", "program": "our DFT code", "known_error": "In our tests on over 100 crystals, our DFT code's and VASP's mean charges of an element differed by 0.01 e in the median, and by about 0.3 e at most, in perchlorates, where our DFT code's match a calculation with all the electrons."}, "notes": ["A Bader charge is not an oxidation state: in a salt it's usually smaller, and in an alloy it also counts how the atoms share the space.", "Our own script averages the atoms' charges, and gives any maximum of the density on a bond between two like atoms of a non-metal or metalloid to those atoms.", "Electrons between the atoms, as in an electride, count as an atom's unless the density has a maximum there.", "The values leave out spin–orbit coupling.", "The remaining notes are on the crystal's structure and ground state.", "r²SCAN puts the magnetic metals Cr, Fe and Co too low in energy beside many of their compounds, so one that has been made can seem unstable, most of all where that element is among its competing phases.", "The magnetic orders were compared without spin–orbit coupling, which is strong on Ir, and can change which is lowest.", "r²SCAN can give a metal moments that are too large, or that the real one lacks, and can choose the wrong order."], "values": {"mean_charges_e": {"Co": 0.28, "Ir": -0.82, "Pt": -0.87}, "mean_basin_volumes_Å3": {"Co": 10.1, "Ir": 17.1, "Pt": 17.1}}, "structure": {"cell": {"a": 5.168, "c": 4.106}, "sites": [["Co", "3j", 0.507, 0.493, 0], ["Co", "3k", 0.8271, 0.1729, 0.5], ["Ir", "1a", 0, 0, 0], ["Pt", "1d", "1/3", "2/3", 0.5]], "relaxed_in": "r²SCAN", "starting_structure": "a calculated one from the Alexandria database"}, "ground_state": {"method": "r²SCAN", "program": "our DFT code", "energy_above_hull_meV_per_atom": 17, "magnetic_order": "ferromagnetic"}, "run_times": {"this_property": ["Our DFT code, r²SCAN single point with Bader charges (8 atoms, 1,200 k-points, spin-polarised): 2.6 min on 4 vCPUs (AMD EPYC)."]}}